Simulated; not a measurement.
{"formula": "Ca2LaNi8Pt", "space_group": "R-3m", "property": "relaxed structure and formation energy", "method": {"name": "r²SCAN", "program": "dft", "known_error": "On magnetic metals in our tests, it missed measured formation enthalpies by 0.08 eV per atom and volumes by 2% on average. Its competing phases and elements may have used any of our builds. Put on one zero, their energies agreed within 0.13 meV per atom in nine of ten, but about one magnetic run in fifty ended in another state."}, "notes": ["A learned potential took the relaxation's first steps, and DFT finished it. No distortion of lower symmetry was looked for, except any that an order of spins or orbitals brings, so the crystal may be unstable against one.", "The values with spin–orbit coupling rest on a further run, with no atom moved and the spins started along c. All the others leave it out.", "The hull is built from a list of measured and predicted phases of these elements, in the same method. Most of those were relaxed by a learned potential and then loosely by DFT, which in a few left the potential's cell as it was.", "In our tests the cohesive energies of 22 transition metals missed by 0.4 eV per atom on average, and a compound carries its elements' errors in proportion.", "The states at the Fermi level are averaged over about 0.1 eV.", "A label such as Ni1 counts that element's sites, in the structure's order.", "The formation energy is relative to fcc Ca, double hcp La, ferromagnetic fcc Ni and fcc Pt.", "Our list of phases has no other structure of this formula, so none was compared."], "caution": "Some of these results are doubtful; see the notes after them.", "structure": {"cell": {"a": 5.006, "c": 24.791}, "sites": [["Ca", "6c", 0, 0, 0.1408], ["La", "3a", 0, 0, 0], ["Ni", "6c", 0, 0, 0.3326], ["Ni", "18h", 0.1663, 0.8337, 0.2544], ["Pt", "3b", 0, 0, 0.5]], "relaxed_in": "r²SCAN", "before_relaxation": {"source": "a calculated one from the Open Quantum Materials Database", "space_group": "R-3m", "cell": {"a": 5.031, "c": 24.879}, "sites": [["Ca", "6c", 0, 0, 0.141], ["La", "3a", 0, 0, 0], ["Ni", "6c", 0, 0, 0.3326], ["Ni", "18h", 0.1659, 0.8341, 0.2536], ["Pt", "3b", 0, 0, 0.5]]}}, "values": {"formation_energy_eV_per_atom": -0.322, "energy_above_hull_meV_per_atom": 7, "cohesive_energy_eV_per_atom": 4.57, "band_gap_eV": 0.0, "states_at_fermi_level_per_eV_per_atom": 0.6, "unenhanced_sommerfeld_coefficient_mJ_per_K2_per_mol_of_atoms": 1.41, "density_g_per_cm3": 8.18, "volume_Å3_per_atom": 14.95, "magnetic_order": "ferromagnetic", "kind_of_order_is_decided_in_this_method": false, "net_moment_μB_per_formula_unit": 2.36, "formation_energy_with_spin_orbit_eV_per_atom": -0.319, "band_gap_with_spin_orbit_eV": 0.0, "states_at_fermi_level_with_spin_orbit_per_eV_per_atom": 0.62, "dimensions_of_bonding": 3, "is_polar": false, "nearest_neighbours_Å": {"Ni–Ni": 2.42, "Ni–Pt": 2.61, "La–Ni": 2.89, "Ca–Ni": 2.94}, "neighbours": {"Ca": "9 Ni (6 at 2.94 and 3 at 3.16 Å), 3 Pt at 2.96 Å, 3 Ca at 3.16 Å and 1 La at 3.49 Å", "La": "18 Ni (6 at 2.89 and 12 at 3.18 Å) and 2 Ca at 3.49 Å", "Ni1": "9 Ni (3 at 2.42, 3 at 2.45 and 3 at 2.89 Å) and 3 La at 2.89 Å", "Ni2": "6 Ni at 2.42 to 2.51 Å, 1 Pt at 2.61 Å, 3 Ca (2 at 2.94 and 1 at 3.16 Å) and 2 La at 3.18 Å [icosahedron]", "Pt": "6 Ni at 2.61 Å and 6 Ca at 2.96 Å [icosahedron]"}, "lowest_mixture_of_other_formulas": [{"formula": "LaNi5", "space_group": "P6/mmm", "share_of_atoms": 0.5, "formation_energy_eV_per_atom": -0.235, "structure_is_from": "the Materials Project"}, {"formula": "Ca3Ni8Pt", "space_group": "R-3m", "share_of_atoms": 0.333, "formation_energy_eV_per_atom": -0.255, "structure_is_from": "OQMD"}, {"formula": "Ca3Pt2", "space_group": "R-3", "share_of_atoms": 0.139, "formation_energy_eV_per_atom": -0.911, "structure_is_from": "the Materials Project"}, {"formula": "Ni", "share_of_atoms": 0.028}], "energy_above_that_mixture_meV_per_atom": 7}, "notes_on_the_results": {"notes": ["The magnetic order is undecided, since the lowest states are too close to rank with confidence. DFT often gives a metal weak moments that the real one lacks, so this one's may not be real."]}, "run_times": {"relaxation_and_ground_state": ["The learned potential PET-OMat, first guess at the structure, which DFT may not use (12 atoms): 7 s on 4 vCPUs (Intel Xeon).", "r²SCAN single point, 7 runs (12 atoms): from 14 s (64 k-points, spin-polarised) to 80 s (256 k-points, spin-polarised, light settings) on 4 vCPUs, summing to 4.4 min.", "r²SCAN single point, 23 runs (spin-polarised): from 13 s to 47 s (both of those: 12 atoms, 256 k-points, light settings) on 16 vCPUs (AMD EPYC), summing to 11 min.", "r²SCAN relaxation, 2 runs (256 k-points, spin-polarised): 16 s (12 atoms, 5 steps) and 71 s (24 atoms, 4 steps) on 16 vCPUs (AMD EPYC).", "r²SCAN single point (12 atoms, 256 k-points, spin-polarised, light settings): 4.1 min on 4 vCPUs (Intel Xeon).", "r²SCAN single point, 5 runs (spin-polarised, light settings): from 68 s (12 atoms, 256 k-points) to 3.4 min (24 atoms, 128 k-points) on 16 vCPUs (AMD EPYC), summing to 12 min.", "r²SCAN single point (12 atoms, 256 k-points, spin-polarised, light settings): 4.1 min on 32 vCPUs (AMD EPYC).", "r²SCAN single point with band energies (12 atoms, 512 k-points, bands at 150 k-points, spin-polarised): 34 s on 16 vCPUs (AMD EPYC).", "r²SCAN single point with density of states (12 atoms, 108 k-points, 864-point k-mesh for the density of states, spin-polarised): 10 s on 16 vCPUs (AMD EPYC).", "r²SCAN+SOC single point with density of states (12 atoms, 108 k-points, 864-point k-mesh for the density of states): 42 s on 16 vCPUs (AMD EPYC).", "Together these used 9.5 vCPU-hours."]}}